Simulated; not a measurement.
{"formula": "In8As7P", "space_group": "F-43m", "property": "core-level binding energy in X-ray photoemission", "of": {"line": "P 2p3/2"}, "method": {"name": "HSE06 without the valence electrons' spin–orbit coupling, with a core electron taken out of one atom in a supercell of 64 atoms, and the valence electrons relaxed (ΔSCF)", "program": "dft", "known_error": "In our tests without moments, this calculation in HSE06 missed 25 measured lines of B to Ti by 0.45 eV on average, mostly on the low side."}, "notes": ["The hole leaves the supercell charged. The DFT code adds 0.13 eV for its periodic images, with the electrons' permittivity of 12.8 that it gives in r²SCAN.", "Counted from the valence band's top, an energy tells as much of that top as of the atom's charge, and a spectrum that is counted from the Fermi level would lie higher.", "The energies are the calculation's own, with no measured line to set their scale. In the supercell, the DFT code's search for a lower state of the electrons was off. Satellites, vibrations and surfaces are left out."], "caution": "The crystal's structure or ground state is in some doubt; see the notes after the results.", "values": {"binding_energy_from_the_valence_band_top_eV": 128.01, "counted_from": "the valence band's top"}, "structure": {"cell": {"a": 12.114}, "sites": [["In", "16e", 0.1251, 0.1251, 0.1251], ["In", "16e", 0.6228, 0.6228, 0.6228], ["As", "4a", 0, 0, 0], ["As", "24g", 0.5004, 0.25, 0.25], ["P", "4b", 0.5, 0.5, 0.5]], "relaxed_in": "r²SCAN+rVV10", "starting_structure": "an ordered model of a disordered alloy, made by putting other elements into a structure from the Materials Project or the Crystallography Open Database and relaxing it with the learned potential PET-OMat"}, "ground_state": {"method": "r²SCAN+rVV10", "program": "dft", "energy_above_hull_meV_per_atom": 2, "magnetic_order": "none"}, "notes_on_the_results": {"notes": ["The same calculation in plain r²SCAN gives 130.01 eV. Part of that difference is the core's own, and alike in all of the element's crystals.", "The remaining notes are on the crystal's structure and ground state.", "In r²SCAN+rVV10, a gap as narrow as this crystal's is often half the real one, or less."]}, "run_times": {"this_property": ["HSE06 single point (16 atoms, 16 k-points): 26 s on 16 vCPUs (AMD EPYC).", "r²SCAN DFPT permittivity and Born charges with their ground state (16 atoms, 4×4×4 k-mesh, 7×7×7 k-mesh for the density and further k-points of its own for the field's response): 78 s on 16 vCPUs (AMD EPYC).", "pydefect, image-charge correction: 2 s on 4 vCPUs (Intel Xeon).", "HSE06 ΔSCF core-level binding energy from a ground state and a spin-polarised core-hole run (64 atoms, 4 k-points): 31 min on 32 vCPUs (AMD EPYC).", "r²SCAN+rVV10 single point (16 atoms, 16 k-points): 11 s on 4 vCPUs (AMD EPYC).", "r²SCAN single point (16 atoms, 16 k-points): 9 s on 4 vCPUs (AMD EPYC).", "r²SCAN ΔSCF core-level binding energy from a ground state and a spin-polarised core-hole run (64 atoms, 4 k-points): 77 s on 16 vCPUs (AMD EPYC).", "Together these used 17 vCPU-hours."]}}